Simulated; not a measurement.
{"formula": "NaMgMnCl6", "space_group": "C2/c", "property": "relaxed structure and formation energy", "method": {"name": "r²SCAN+U (U = 1.7 eV on Mn)", "program": "dft", "known_error": "On oxides and halides with a U in our tests, it missed measured formation enthalpies by 0.03 eV per atom and volumes by 1% on average. Its competing phases and elements may have used any of our builds. Put on one zero, their energies agreed within 0.13 meV per atom in nine of ten, but about one magnetic run in fifty ended in another state."}, "notes": ["A learned potential took the relaxation's first steps, and DFT finished it. No distortion of lower symmetry was looked for, except any that an order of spins or orbitals brings, so the crystal may be unstable against one.", "The hull is built from a list of measured and predicted phases of these elements, in the same method. Most of those were relaxed by a learned potential and then loosely by DFT, which in a few left the potential's cell as it was.", "The energies of the metals with a U, and of O₂, F₂ and Cl₂, each have a shift that is fitted to measured formation enthalpies.", "A label such as Cl1 counts that element's sites, in the structure's order.", "The formation energy is relative to bcc Na, hcp Mg, Mn's fitted energy and Cl₂'s fitted energy.", "Our list of phases has no other structure of this formula, so none was compared.", "In our tests on five chlorides and bromides, the gap in r²SCAN with a U was up to 1.5 eV too narrow.", "r²SCAN+U can choose the wrong magnetic order, or give one to a crystal that really has none."], "caution": "Some of these results are doubtful; see the notes after them.", "structure": {"cell": {"a": 6.505, "b": 10.646, "c": 12.288, "beta": 92.03}, "sites": [["Na", "4a", 0, 0, 0], ["Mg", "4e", 0, 0.3166, 0.25], ["Mn", "4e", 0, 0.6593, 0.25], ["Cl", "8f", 0.1317, 0.4997, 0.8625], ["Cl", "8f", 0.1697, 0.1899, 0.8575], ["Cl", "8f", 0.1809, 0.1704, 0.3686]], "relaxed_in": "r²SCAN+U (U = 1.7 eV on Mn)", "before_relaxation": {"source": "a calculated one from the Alexandria database", "space_group": "P-31c", "cell": {"a": 6.356, "c": 12.494}, "sites": [["Na", "2b", 0, 0, 0], ["Mg", "2c", "1/3", "2/3", 0.25], ["Mn", "2d", "2/3", "1/3", 0.25], ["Cl", "12i", 0.0131, 0.371, 0.6391]]}}, "values": {"formation_energy_eV_per_atom": -1.73, "energy_above_hull_meV_per_atom": 6, "band_gap_eV": 0.73, "gap_is_direct": false, "least_direct_gap_eV": 0.77, "density_g_per_cm3": 2.46, "volume_Å3_per_atom": 23.62, "magnetic_order": "ferromagnetic", "kind_of_order_is_decided_in_this_method": false, "net_moment_μB_per_formula_unit": 4.0, "dimensions_of_bonding": 3, "is_polar": false, "nearest_neighbours_Å": {"Mn–Cl": 2.33, "Mg–Cl": 2.41, "Na–Cl": 2.72}, "neighbours": {"Na": "6 Cl (2 at 2.72, 2 at 2.88 and 2 at 2.92 Å) [NaCl₆ octahedron, angles 86 to 94°]", "Mg": "6 Cl (2 at 2.41, 2 at 2.53 and 2 at 2.56 Å) [MgCl₆ octahedron, angles 79 to 100°]", "Mn": "6 Cl (4 at 2.33 and 2 at 2.58 Å) [MnCl₆ octahedron, uneven bonds, angles 85 to 95°]", "Cl1": "1 Mn at 2.33 Å, 1 Mg at 2.53 Å and 1 Na at 2.88 Å", "Cl2": "1 Mn at 2.33 Å, 1 Mg at 2.56 Å and 1 Na at 2.92 Å", "Cl3": "1 Mg at 2.41 Å, 1 Mn at 2.58 Å and 1 Na at 2.72 Å"}, "shortest_distances_of_other_pairs_Å": {"Mg–Mn": 3.65}, "lowest_mixture_of_other_formulas": [{"formula": "MnCl3", "space_group": "P-1", "share_of_atoms": 0.444, "formation_energy_eV_per_atom": -1.249, "structure_is_by_analogy": true}, {"formula": "MgCl2", "space_group": "R-3m", "share_of_atoms": 0.278, "formation_energy_eV_per_atom": -2.148, "structure_is_from": "the Materials Project"}, {"formula": "Na6MgCl8", "space_group": "Fm-3m", "share_of_atoms": 0.278, "formation_energy_eV_per_atom": -2.103, "structure_is_from": "the Materials Project"}], "energy_above_that_mixture_meV_per_atom": 6}, "notes_on_the_results": {"notes": ["The crystal's relaxation began in space group P-31c with 18 atoms in the primitive cell, and didn't keep that symmetry.", "Through its 6 Cl, Na shares corners with 6 Mg and 6 Mn. Through its 6 Cl, Mg shares edges with 3 Mn, and corners with 6 Na. Through its 6 Cl, Mn shares edges with 3 Mg, and corners with 6 Na.", "The magnetic order is undecided, since the lowest states are too close to rank with confidence.", "Occupations of the d shells' natural orbitals, out of 1 for each spin, with U = 1.7 eV on Mn: Mn, majority 1.00 × 3, 0.99, 0.61 and minority 0.24, 0.15, 0.06, 0.05 × 2.", "The electrons with a U may settle in several states, and this is the lowest that a search found in this cell.", "The band gap is indirect, from Γ to a point near k = (0.03, 0.63, −0.06). Both edges of the gap belong to the majority spin. The least direct gap within one spin lies at a point near k = (0, 0.49, 0). Here k is in the reciprocal axes of the conventional cell."]}, "run_times": {"relaxation_and_ground_state": ["The learned potential PET-OMat, first guess at the structure, which DFT may not use (18 atoms): 14 s on 4 vCPUs (AMD EPYC).", "r²SCAN+U single point, 3 runs (18 atoms, 32 k-points, spin-polarised): 26 s to 1.9 min each on 4 vCPUs, summing to 3.8 min.", "r²SCAN+U search for the lowest filling of the orbitals, 3 runs (18 atoms, spin-polarised, light settings): from 10 s (9 k-points) to 6.7 min (12 k-points) on 4 vCPUs, summing to 7.1 min.", "r²SCAN+U single point, 13 runs (18 atoms, spin-polarised): from 8 s (18 k-points, light settings) to 75 s (32 k-points) on 4 vCPUs, summing to 4.7 min.", "r²SCAN+U single point, 11 runs (spin-polarised): from 11 s (36 atoms, 16 k-points, light settings) to 40 s (18 atoms, 108 k-points) on 16 vCPUs, summing to 4.2 min.", "r²SCAN+U relaxation, 2 runs (18 atoms, spin-polarised): 27 s (48 k-points, 6 steps) and 58 s (108 k-points, 7 steps) on 16 vCPUs (Intel Xeon).", "r²SCAN+U single point with band energies, 2 runs (18 atoms, 108 k-points, spin-polarised): 43 s (bands at 51 k-points) and 52 s (bands at 106 k-points) on 16 vCPUs (Intel Xeon).", "Together these used 3.0 vCPU-hours."]}}